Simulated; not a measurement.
{"formula": "RbNa2Ag3As2", "space_group": "R-3m", "property": "electric field gradients and quadrupole couplings", "method": {"name": "r²SCAN+rVV10", "program": "dft", "known_error": "In our tests on 74 crystals, 83 quadrupole couplings of various elements lay typically 10% from the measured ones, and within 25% four times in five, though small ones can be far off."}, "notes": ["The gradients are for atoms at rest. Vzz is the tensor's principal value of largest size. A coupling is the size of eQVzz/h, for the isotope's tabulated quadrupole moment Q (Stone, IAEA, INDC(NDS)-0833, 2021)."], "caution": "The crystal's structure or ground state is in some doubt; see the notes after the results.", "structure": {"cell": {"a": 5.697, "c": 20.747}, "sites": [["Rb", "3a", 0, 0, 0], ["Na", "6c", 0, 0, 0.4099], ["Ag", "9d", 0.5, 0, 0.5], ["As", "6c", 0, 0, 0.2609]], "relaxed_in": "r²SCAN+rVV10", "starting_structure": "a calculated one, made by putting other elements into a structure from the Materials Project or the Crystallography Open Database and relaxing it with the learned potential PET-OMat"}, "values": {"sites": {"Rb": {"Vzz_1e21_V_per_m2": -0.29, "asymmetry": 0.0, "isotope": "87Rb", "quadrupole_coupling_size_MHz": 0.922, "highest_NQR_line_MHz": 0.461}, "Na": {"Vzz_1e21_V_per_m2": 0.194, "asymmetry": 0.0, "isotope": "23Na", "quadrupole_coupling_size_MHz": 0.489, "highest_NQR_line_MHz": 0.245}, "Ag": {"Vzz_1e21_V_per_m2": -17.3, "asymmetry": 0.06}, "As": {"Vzz_1e21_V_per_m2": 3.62, "asymmetry": 0.0, "Vzz_axis": "along c", "isotope": "75As", "quadrupole_coupling_size_MHz": 27.3, "highest_NQR_line_MHz": 13.6}}}, "ground_state": {"method": "r²SCAN+rVV10", "program": "dft", "energy_above_hull_meV_per_atom": 0, "magnetic_order": "none"}, "notes_on_the_results": {"notes": ["By Löwdin's projections, As's p orbital along the axis of Vzz holds 1.40 electrons, and the two across it 1.50 each on average. These counts move charge from anions to cations, so they compare only between sites with like neighbours, and to about 0.03 electron. In our tests an imbalance of under 0.2 electron followed the gradient poorly.", "The remaining notes are on the crystal's structure and ground state.", "At its size, the gap in r²SCAN+rVV10 is typically 20 to 40% too narrow, by our tests, and can be under half the real one."]}, "run_times": {"this_property": ["r²SCAN+rVV10 single point with electric field gradients (8 atoms, 245 k-points): 29 s on 4 vCPUs (Intel Xeon).", "r²SCAN+rVV10 single point (8 atoms, 245 k-points): 28 s on 4 vCPUs (Intel Xeon).", "Together these used 3.8 vCPU-minutes."]}}